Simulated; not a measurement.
{"formula": "Sc2MgRh", "space_group": "Immm", "property": "plasma frequency and Fermi velocity", "method": {"name": "r²SCAN", "program": "The DFT code and BoltzTraP2 26.3.1", "known_error": "In our tests on 28 metals, its plasma frequencies missed the measured ones by 13% in the median and were mostly too high, most of all in the magnets Fe and FeSn, at 1.7 and 2.6 times the measured."}, "notes": ["BoltzTraP2 interpolated the bands from 1105 irreducible k-points. The sums over the Fermi surface are at 300 K, without spin–orbit coupling. The plasma frequency is Drude's, unscreened. All electrons are taken to have one mean free path λ, which isn't calculated. Correlations that make electrons heavier are left out."], "caution": "The crystal's structure or ground state is in some doubt; see the notes after the results.", "structure": {"cell": {"a": 3.672, "b": 5.015, "c": 8.635}, "sites": [["Sc", "4i", 0, 0, 0.2928], ["Mg", "2b", 0, 0.5, 0.5], ["Rh", "2d", 0.5, 0, 0.5]], "relaxed_in": "r²SCAN", "starting_structure": "a calculated one from the Alexandria database"}, "values": {"plasma_frequency_eV": 3.22, "rms_fermi_velocity_1e5_m_per_s": 4.09, "resistivity_times_mean_free_path_1e-16_ohm_m2": 21.1, "lowest_plasma_frequency_eV": 2.92, "highest_plasma_frequency_eV": 3.39, "resistivity_times_mean_free_path_along_best_axis_1e-16_ohm_m2": 17.9, "resistivity_times_mean_free_path_along_worst_axis_1e-16_ohm_m2": 27.2}, "ground_state": {"method": "r²SCAN", "program": "dft", "energy_above_hull_meV_per_atom": 88, "magnetic_order": "none"}, "notes_on_the_results": {"notes": ["The plasma frequency is 3.39 eV along b, 3.33 along a and 2.92 along c, with a root mean square of 3.22. On their own k-mesh, these sums have 0.47 states per eV and atom at the Fermi level.", "The resistivity times λ is 17.9 × 10⁻¹⁶ Ω m² along b, 20.2 along a and 27.2 along c, with a harmonic mean of 21.1.", "The remaining notes are on the crystal's structure and ground state.", "Another structure of this formula, one from Alexandria in space group P4/mmm, lies 78 meV per atom below the crystal."]}, "run_times": {"this_property": ["r²SCAN single point with band energies, 4 runs (4 atoms, 648 k-points): from 17 s (bands at 162 k-points) to 27 s (bands at 320 k-points) on 4 vCPUs (Intel Xeon), summing to 90 s.", "r²SCAN single point with band energies (4 atoms, 648 k-points, bands at 1,105 k-points): 11 s on 16 vCPUs (Intel Xeon).", "BoltzTraP2, band interpolation and Boltzmann transport, 3 runs (4 atoms, 3 bands): from 3 s (162 irreducible k-points) to 9 s (1,105 irreducible k-points) on 4 vCPUs (AMD EPYC), summing to 17 s.", "Together these used 10 vCPU-minutes."]}}